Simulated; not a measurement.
{"material": "PdCu₃ on 6H-SiC(0001)", "family": "contacts to silicon carbide", "design": {"semiconductor": "6H-SiC", "face": "(0001)", "contact": "PdCu3"}, "name": "PdCu₃ on 6H-SiC(0001)", "semiconductor": "6H-SiC", "semiconductor_face": "(0001)", "contact": "PdCu3", "contact_structure": "relaxed from COD 5910109", "contact_space_group": "Pm-3m", "spin": "none, so any magnetic order is left out", "terminating_element": null, "segregated_element": null, "method": "Periodic cells of alternating semiconductor and contact, each with two interfaces and its own orientation of the contact, which takes the strain. The learned potential PET-MAD chose each cell's endings and arrangement. Our DFT code then relaxed all but the semiconductor's middle in r²SCAN (PAW, 480 eV). A barrier joins r²SCAN's Fermi level to the bulk's HSE06 band edges through the electrostatic potential in that middle, with spin–orbit coupling in the valence edge. It is the named face's, and the interface energy is the mean of that face's and the opposite one's. The interface energy is against the bulk semiconductor and the strained contact, whose strain energy is the learned potential's, at the chemical potentials given, which are in the middle of any range that is left free, and against the pure element for any added atoms. That with no reservoir has each cell at the potentials that favour it least, of those that the two crystals allow. A relaxation has settled once its forces are under 0.12 eV/Å and the next step promises under 0.03 eV, or once they are under 0.35 eV/Å and two steps have gained under 0.03 eV.", "check_against_measurements": {"summary": "This method failed its comparison with measurements on such contacts. Against 8 published barriers of cleanly laid or reacted contacts on bare 6H-SiC, it was 0.39 eV off (root mean square), and 0.18 eV too high on average. Seven more, on oxygen-covered 3C-SiC, were 0.71 eV too low. Over all 15, the difference between two contacts was 0.51 eV off, which is worse than the 0.41 eV of predicting none, and had the right sign in only 12 of 23 pairs that differ by 0.2 eV or more. Most compounds, and interface energies, are unchecked. The calculated gaps are 0.11 to 0.14 eV under the measured ones in Hara's thesis (Kyoto University). So these values are this method's, and aren't known to be a real contact's.", "properties": {}}, "notes": ["on this polar face the barrier is rough, as the potential's slope in the semiconductor's middle is followed in a straight line to the face", "every interface is clean and at 0 K; the search lets the outer 3 to 4 Å of each crystal mix, which for a reactive metal can take up most or all of the contact, as that may be only 11 Å thick", "the search is short and can miss the lowest arrangement, and the barriers have no image lowering or band bending", "the k-mesh is shifted to leave out the zone's centre, so states at a band's very edge aren't sampled; a negative barrier means that the Fermi level lies in the band, and its size is rough", "VASP supplied the band edges' small steps from the k-mesh to the true extrema, and the spin–orbit shift", "the search could add or remove outer atoms, so the element that meets the contact needn't be the one that usually ends this face"], "electron_barrier_eV": 1.43, "hole_barrier_eV": 1.48, "hse06_band_gap_eV": 2.91, "interface_energy_J_per_m2": 1.17, "interface_energy_with_no_reservoir_J_per_m2": 1.73, "values_are": "means over the cells", "cells_without_a_result": 0, "barrier_standard_error_eV": 0.19, "barrier_standard_error_is": "from the 0.27 eV by which such a contact's cells usually scatter", "chemical_potentials_against_the_elements_eV": {"Si": -0.36, "C": -0.36, "Pd": -0.2, "Cu": -0.07}, "cells": [{"contact_face": "(111)", "contact_strains_percent": [2.6, 2.6], "area_angstrom2": 24.6, "formula": "C24Cu18Pd8Si28", "electron_barrier_eV": 1.43, "hole_barrier_eV": 1.48, "interface_energy_J_per_m2": 1.11, "rough_electron_barrier_at_the_opposite_face_eV": 1.02, "k_mesh": [6, 6, 1], "largest_force_eV_per_angstrom": 0.047, "relaxation_settled": true, "thickest_mixed_layer_angstrom": 0.3, "contact_atoms": 26, "contact_atoms_over_3.6_angstrom_from_the_semiconductors": 16, "structure_from_the_learned_potential": {"lattice_angstrom": [[0.0, 5.329, 0.0], [-4.615, -2.664, 0.0], [-2.035, -0.802, 36.435]], "species": ["Cu", "Cu", "Cu", "Pd", "Cu", "Cu", "Pd", "Si", "Si", "Si", "C", "C", "C", "Si", "Si", "Si", "C", "C", "C", "Si", "Si", "Si", "C", "C", "C", "Si", "Si", "Si", "C", "C", "C", "Si", "Si", "Si", "C", "C", "C", "Si", "Si", "Si", "C", "C", "C", "Si", "Si", "Si", "C", "C", "C", "Si", "Si", "Si", "C", "C", "C", "Si", "Si", "Si", "Pd", "Pd", "Cu", "Si", "Pd", "Cu", "Cu", "Cu", "Cu", "Cu", "Cu", "Pd", "Cu", "Cu", "Cu", "Pd", "Cu", "Cu", "Cu", "Pd"], "cartesian_positions_angstrom": [[-2.529, 2.244, -13.358], [-2.312, -0.468, -13.347], [-0.098, 3.68, -13.315], [-0.144, 1.098, -13.242], [-3.468, -0.143, -11.239], [-4.25, 2.423, -11.199], [-1.535, 3.081, -11.203], [-0.296, 1.563, -9.75], [-2.771, 1.579, -9.726], [-1.552, -0.514, -9.722], [-0.002, 1.773, -7.879], [-1.541, -0.882, -7.864], [-3.075, 1.772, -7.866], [-1.537, 2.669, -7.244], [-4.611, 2.662, -7.238], [-3.084, -0.004, -7.236], [-3.082, -0.002, -5.346], [0.002, -0.0, -5.348], [-1.539, 2.667, -5.35], [-0.002, 1.776, -4.715], [-1.539, 4.442, -4.717], [-3.076, 1.776, -4.716], [0.0, 1.776, -2.831], [-1.538, 4.441, -2.831], [-3.077, 1.776, -2.831], [-1.538, 0.888, -2.204], [-3.077, -1.776, -2.204], [0.0, 3.553, -2.204], [-1.538, 0.888, -0.317], [-3.077, -1.776, -0.317], [0.0, 3.553, -0.317], [-3.077, 0.0, 0.314], [0.0, 0.0, 0.314], [-1.538, 2.664, 0.314], [-3.077, 0.0, 2.206], [0.0, 0.0, 2.206], [-1.538, 2.664, 2.206], [-1.538, 0.888, 2.831], [-3.077, -1.776, 2.831], [0.0, 3.553, 2.831], [-1.537, 0.889, 4.72], [-3.077, -1.776, 4.719], [-0.0, 3.555, 4.719], [0.001, 1.78, 5.349], [-1.54, 4.442, 5.347], [-3.076, 1.776, 5.348], [-1.54, 4.44, 7.234], [-3.076, 1.775, 7.237], [-4.611, -0.883, 7.241], [-0.003, 5.328, 7.855], [-1.542, 2.666, 7.864], [-3.068, 0.004, 7.879], [-0.011, 5.329, 9.742], [-1.545, 2.656, 9.768], [-3.063, 0.002, 9.795], [-4.613, -0.892, 10.38], [-3.107, 1.786, 10.44], [-1.52, 4.421, 10.461], [-2.277, 2.998, 12.511], [-4.506, 1.569, 12.541], [-2.15, 0.314, 12.745], [-4.482, -1.118, 12.774], [-0.629, 2.779, 14.781], [-2.936, -1.153, 14.773], [-2.97, 1.543, 14.782], [-0.614, 0.155, 14.778], [-2.179, 2.836, 16.872], [-4.473, -1.171, 16.884], [-4.483, 1.496, 16.867], [-2.167, 0.17, 16.851], [-3.702, 0.168, 18.945], [-1.398, 4.157, 18.946], [-1.413, 1.485, 18.948], [-3.714, 2.835, 18.973], [-0.659, 0.15, 21.047], [-2.956, 1.512, 21.045], [-2.898, -1.135, 21.045], [-0.624, 2.787, 21.023]]}, "structure_relaxed_in_r2scan": {"lattice_angstrom": [[0.0, 5.329, 0.0], [-4.615, -2.664, 0.0], [-2.018, -0.786, 36.385]], "species": ["Cu", "Cu", "Cu", "Pd", "Cu", "Cu", "Pd", "Si", "Si", "Si", "C", "C", "C", "Si", "Si", "Si", "C", "C", "C", "Si", "Si", "Si", "C", "C", "C", "Si", "Si", "Si", "C", "C", "C", "Si", "Si", "Si", "C", "C", "C", "Si", "Si", "Si", "C", "C", "C", "Si", "Si", "Si", "C", "C", "C", "Si", "Si", "Si", "C", "C", "C", "Si", "Si", "Si", "Pd", "Pd", "Cu", "Si", "Pd", "Cu", "Cu", "Cu", "Cu", "Cu", "Cu", "Pd", "Cu", "Cu", "Cu", "Pd", "Cu", "Cu", "Cu", "Pd"], "cartesian_positions_angstrom": [[-2.536, 2.251, -13.348], [-2.306, -0.47, -13.335], [-0.102, 3.693, -13.309], [-0.154, 1.11, -13.23], [-3.473, -0.156, -11.236], [-4.233, 2.428, -11.196], [-1.53, 3.084, -11.196], [-0.312, 1.564, -9.746], [-2.758, 1.579, -9.725], [-1.547, -0.508, -9.721], [-0.001, 1.772, -7.878], [-1.54, -0.879, -7.863], [-3.071, 1.77, -7.866], [-1.536, 2.67, -7.244], [-4.61, 2.662, -7.241], [-3.082, -0.004, -7.236], [-3.081, -0.002, -5.343], [0.003, -0.001, -5.346], [-1.537, 2.666, -5.348], [-0.001, 1.775, -4.718], [-1.538, 4.441, -4.719], [-3.076, 1.776, -4.719], [0.0, 1.776, -2.831], [-1.538, 4.441, -2.831], [-3.077, 1.776, -2.831], [-1.538, 0.888, -2.204], [-3.077, -1.776, -2.204], [0.0, 3.553, -2.204], [-1.538, 0.888, -0.317], [-3.077, -1.776, -0.317], [0.0, 3.553, -0.317], [-3.077, 0.0, 0.314], [0.0, 0.0, 0.314], [-1.538, 2.664, 0.314], [-3.077, 0.0, 2.206], [0.0, 0.0, 2.206], [-1.538, 2.664, 2.206], [-1.538, 0.888, 2.831], [-3.077, -1.776, 2.831], [0.0, 3.553, 2.831], [-1.538, 0.885, 4.718], [-3.077, -1.78, 4.718], [0.0, 3.55, 4.717], [0.001, 1.774, 5.349], [-1.54, 4.437, 5.347], [-3.076, 1.771, 5.349], [-1.54, 4.432, 7.232], [-3.076, 1.767, 7.235], [-4.613, -0.893, 7.238], [-0.003, 5.317, 7.862], [-1.542, 2.657, 7.868], [-3.069, -0.006, 7.88], [-0.006, 5.317, 9.744], [-1.536, 2.645, 9.766], [-3.064, -0.012, 9.786], [-4.61, -0.908, 10.381], [-3.096, 1.77, 10.443], [-1.524, 4.415, 10.455], [-2.315, 3.033, 12.524], [-4.52, 1.578, 12.544], [-2.144, 0.345, 12.758], [-4.487, -1.087, 12.784], [-0.613, 2.767, 14.773], [-2.919, -1.152, 14.793], [-2.972, 1.56, 14.783], [-0.614, 0.154, 14.8], [-2.178, 2.842, 16.866], [-4.479, -1.163, 16.889], [-4.486, 1.505, 16.863], [-2.178, 0.181, 16.852], [-3.699, 0.182, 18.936], [-1.392, 4.167, 18.929], [-1.417, 1.496, 18.938], [-3.716, 2.855, 18.956], [-0.658, 0.168, 21.029], [-2.958, 1.545, 21.021], [-2.881, -1.11, 21.018], [-0.614, 2.802, 20.995]]}}, {"contact_face": "(100)", "contact_strains_percent": [2.6, -1.3], "area_angstrom2": 41.0, "formula": "C45Cu37Pd15Si51", "electron_barrier_eV": 1.43, "hole_barrier_eV": 1.48, "interface_energy_J_per_m2": 1.23, "rough_electron_barrier_at_the_opposite_face_eV": 0.73, "k_mesh": [6, 4, 1], "largest_force_eV_per_angstrom": 0.062, "relaxation_settled": true, "thickest_mixed_layer_angstrom": 0.2, "contact_atoms": 52, "contact_atoms_over_3.6_angstrom_from_the_semiconductors": 34, "structure_from_the_learned_potential": {"lattice_angstrom": [[0.0, 5.329, 0.0], [-7.692, -2.664, 0.0], [-0.749, -0.894, 41.219]], "species": ["Cu", "Cu", "Cu", "Cu", "Cu", "Cu", "Cu", "Cu", "Pd", "Pd", "Pd", "Si", "Si", "Si", "Si", "Si", "C", "C", "C", "C", "C", "Si", "Si", "Si", "Si", "Si", "C", "C", "C", "C", "C", "Si", "Si", "Si", "Si", "Si", "C", "C", "C", "C", "C", "Si", "Si", "Si", "Si", "Si", "C", "C", "C", "C", "C", "Si", "Si", "Si", "Si", "Si", "C", "C", "C", "C", "C", "Si", "Si", "Si", "Si", "Si", "C", "C", "C", "C", "C", "Si", "Si", "Si", "Si", "Si", "C", "C", "C", "C", "C", "Si", "Si", "Si", "Si", "Si", "C", "C", "C", "C", "C", "Si", "Si", "Si", "Si", "Si", "C", "C", "C", "C", "C", "Si", "Si", "Si", "Si", "Si", "Pd", "Pd", "Pd", "Cu", "Cu", "Si", "Cu", "Cu", "Cu", "Cu", "Cu", "Cu", "Cu", "Cu", "Cu", "Pd", "Pd", "Pd", "Cu", "Cu", "Cu", "Cu", "Cu", "Cu", "Cu", "Cu", "Cu", "Pd", "Pd", "Pd", "Cu", "Cu", "Cu", "Cu", "Cu", "Cu", "Cu", "Cu", "Cu", "Pd", "Pd", "Pd"], "cartesian_positions_angstrom": [[-0.125, 1.359, -15.826], [-2.672, 1.298, -15.744], [-0.139, 3.845, -15.738], [-5.249, -1.307, -15.722], [-5.252, 1.309, -15.691], [-2.635, 3.92, -15.648], [-1.448, 2.299, -13.835], [-3.497, 0.043, -13.793], [-4.15, 2.74, -13.758], [-7.541, 2.7, -13.716], [-6.368, -0.026, -13.667], [-1.657, 0.548, -12.286], [-5.933, -1.872, -12.272], [-4.852, 1.057, -12.247], [-2.704, 3.691, -12.226], [-0.266, 3.606, -12.223], [-1.547, 0.874, -10.404], [-6.136, -1.773, -10.4], [-4.629, 0.896, -10.392], [-3.058, 3.553, -10.371], [-0.01, 3.556, -10.359], [-7.695, -0.895, -9.786], [-3.076, 1.776, -9.771], [-4.602, -0.885, -9.767], [-6.162, 1.781, -9.746], [-1.538, 4.443, -9.708], [-7.693, -0.896, -7.892], [-4.613, -0.886, -7.883], [-3.078, 1.773, -7.884], [-6.156, 1.778, -7.87], [-1.539, 4.442, -7.843], [-6.156, -0.004, -7.241], [-4.614, 2.665, -7.237], [-1.538, 2.658, -7.234], [-3.08, 0.002, -7.226], [-7.691, -2.663, -7.224], [-6.155, -0.002, -5.351], [-3.08, 0.001, -5.342], [-4.616, 2.665, -5.348], [0.001, 0.001, -5.341], [-1.539, 2.661, -5.346], [0.0, 1.776, -4.715], [-4.617, -0.888, -4.717], [-6.153, 1.775, -4.717], [-1.539, 4.44, -4.717], [-3.078, 1.777, -4.716], [0.0, 1.776, -2.831], [-4.615, -0.888, -2.831], [-6.153, 1.776, -2.831], [-1.538, 4.441, -2.831], [-3.077, 1.776, -2.831], [-1.538, 0.888, -2.204], [-6.153, -1.776, -2.204], [0.0, 3.553, -2.204], [-3.077, 3.553, -2.204], [-4.615, 0.888, -2.204], [-1.538, 0.888, -0.317], [-6.153, -1.776, -0.317], [0.0, 3.553, -0.317], [-3.077, 3.553, -0.317], [-4.615, 0.888, -0.317], [-6.153, 0.0, 0.314], [-3.077, 0.0, 0.314], [-4.615, 2.664, 0.314], [0.0, 0.0, 0.314], [-1.538, 2.664, 0.314], [-6.153, 0.0, 2.206], [-3.077, 0.0, 2.206], [-4.615, 2.664, 2.206], [0.0, 0.0, 2.206], [-1.538, 2.664, 2.206], [-1.538, 0.888, 2.831], [-6.153, -1.776, 2.831], [0.0, 3.553, 2.831], [-3.077, 3.553, 2.831], [-4.615, 0.888, 2.831], [-1.537, 0.888, 4.72], [-6.154, -1.776, 4.719], [0.001, 3.551, 4.721], [-3.075, 3.554, 4.719], [-4.615, 0.89, 4.719], [0.0, 1.774, 5.352], [-4.615, -0.887, 5.345], [-6.154, 1.777, 5.347], [-1.536, 4.44, 5.35], [-3.076, 1.778, 5.345], [-4.615, -0.885, 7.232], [-3.078, 1.779, 7.234], [-6.152, 1.779, 7.238], [-1.536, 4.441, 7.242], [-7.691, -0.892, 7.245], [-3.078, 0.003, 7.859], [-4.615, 2.669, 7.86], [-6.151, 0.004, 7.863], [-1.541, 2.662, 7.868], [-7.688, 2.658, 7.88], [-3.082, 0.004, 9.756], [-6.151, 0.007, 9.76], [-4.616, 2.674, 9.764], [-1.543, 2.655, 9.768], [-7.69, 2.649, 9.799], [-7.684, -0.888, 10.392], [-4.617, -0.879, 10.408], [-1.556, 4.431, 10.417], [-3.088, 1.765, 10.42], [-6.131, 1.761, 10.473], [-4.618, 1.736, 12.575], [-7.408, -0.9, 12.72], [-2.086, 4.388, 12.72], [-7.202, 1.757, 12.713], [-4.737, -0.919, 12.753], [-2.152, 1.713, 12.858], [-5.972, 3.064, 14.521], [-5.973, 0.425, 14.524], [-3.412, 0.418, 14.568], [-3.414, 3.05, 14.567], [-0.861, 0.391, 14.609], [-0.866, 3.081, 14.618], [-2.136, 1.736, 16.445], [-7.263, 1.74, 16.396], [-4.7, -0.925, 16.364], [-2.15, 4.402, 16.409], [-7.24, -0.926, 16.371], [-4.711, 1.739, 16.387], [-3.431, 0.404, 18.216], [-0.847, 3.068, 18.214], [-5.984, 3.074, 18.213], [-0.846, 0.409, 18.213], [-5.985, 0.403, 18.214], [-3.43, 3.073, 18.218], [-2.138, 1.736, 20.032], [-7.265, 1.74, 20.03], [-4.704, -0.925, 20.034], [-2.139, 4.404, 20.031], [-7.263, -0.927, 20.042], [-4.7, 1.738, 20.033], [-3.428, 0.398, 21.864], [-0.858, 3.078, 21.845], [-5.979, 3.067, 21.854], [-0.858, 0.393, 21.86], [-5.974, 0.425, 21.853], [-3.43, 3.071, 21.852], [-2.153, 1.728, 23.62], [-7.274, 1.739, 23.687], [-4.693, -0.922, 23.687], [-2.146, 4.365, 23.698], [-7.242, -0.906, 23.638], [-4.716, 1.756, 23.702]]}, "structure_relaxed_in_r2scan": {"lattice_angstrom": [[0.0, 5.329, 0.0], [-7.692, -2.664, 0.0], [-0.751, -0.891, 41.172]], "species": ["Cu", "Cu", "Cu", "Cu", "Cu", "Cu", "Cu", "Cu", "Pd", "Pd", "Pd", "Si", "Si", "Si", "Si", "Si", "C", "C", "C", "C", "C", "Si", "Si", "Si", "Si", "Si", "C", "C", "C", "C", "C", "Si", "Si", "Si", "Si", "Si", "C", "C", "C", "C", "C", "Si", "Si", "Si", "Si", "Si", "C", "C", "C", "C", "C", "Si", "Si", "Si", "Si", "Si", "C", "C", "C", "C", "C", "Si", "Si", "Si", "Si", "Si", "C", "C", "C", "C", "C", "Si", "Si", "Si", "Si", "Si", "C", "C", "C", "C", "C", "Si", "Si", "Si", "Si", "Si", "C", "C", "C", "C", "C", "Si", "Si", "Si", "Si", "Si", "C", "C", "C", "C", "C", "Si", "Si", "Si", "Si", "Si", "Pd", "Pd", "Pd", "Cu", "Cu", "Si", "Cu", "Cu", "Cu", "Cu", "Cu", "Cu", "Cu", "Cu", "Cu", "Pd", "Pd", "Pd", "Cu", "Cu", "Cu", "Cu", "Cu", "Cu", "Cu", "Cu", "Cu", "Pd", "Pd", "Pd", "Cu", "Cu", "Cu", "Cu", "Cu", "Cu", "Cu", "Cu", "Cu", "Pd", "Pd", "Pd"], "cartesian_positions_angstrom": [[-0.14, 1.377, -15.823], [-2.676, 1.284, -15.734], [-0.15, 3.854, -15.729], [-5.26, -1.312, -15.705], [-5.247, 1.315, -15.716], [-2.652, 3.882, -15.644], [-1.462, 2.301, -13.823], [-3.481, -0.014, -13.823], [-4.216, 2.672, -13.708], [-7.501, 2.747, -13.724], [-6.376, 0.064, -13.692], [-1.638, 0.519, -12.284], [-5.928, -1.769, -12.281], [-4.79, 0.963, -12.234], [-2.731, 3.67, -12.232], [-0.283, 3.663, -12.229], [-1.551, 0.87, -10.406], [-6.13, -1.775, -10.409], [-4.628, 0.892, -10.382], [-3.053, 3.556, -10.364], [-0.017, 3.562, -10.365], [-7.695, -0.891, -9.799], [-3.073, 1.779, -9.772], [-4.6, -0.891, -9.759], [-6.166, 1.782, -9.755], [-1.538, 4.442, -9.704], [-7.692, -0.893, -7.896], [-4.611, -0.887, -7.874], [-3.076, 1.774, -7.88], [-6.156, 1.779, -7.873], [-1.536, 4.446, -7.839], [-6.156, -0.002, -7.246], [-4.613, 2.664, -7.239], [-1.536, 2.66, -7.238], [-3.078, 0.003, -7.227], [-7.688, -2.658, -7.229], [-6.155, -0.001, -5.352], [-3.079, 0.002, -5.34], [-4.614, 2.666, -5.348], [0.002, 0.002, -5.341], [-1.537, 2.661, -5.347], [0.001, 1.777, -4.714], [-4.617, -0.887, -4.716], [-6.152, 1.776, -4.717], [-1.538, 4.44, -4.717], [-3.077, 1.778, -4.714], [0.0, 1.776, -2.831], [-4.615, -0.888, -2.831], [-6.153, 1.776, -2.831], [-1.538, 4.441, -2.831], [-3.077, 1.776, -2.831], [-1.538, 0.888, -2.204], [-6.153, -1.776, -2.204], [0.0, 3.553, -2.204], [-3.077, 3.553, -2.204], [-4.615, 0.888, -2.204], [-1.538, 0.888, -0.317], [-6.153, -1.776, -0.317], [0.0, 3.553, -0.317], [-3.077, 3.553, -0.317], [-4.615, 0.888, -0.317], [-6.153, 0.0, 0.314], [-3.077, 0.0, 0.314], [-4.615, 2.664, 0.314], [0.0, 0.0, 0.314], [-1.538, 2.664, 0.314], [-6.153, 0.0, 2.206], [-3.077, 0.0, 2.206], [-4.615, 2.664, 2.206], [0.0, 0.0, 2.206], [-1.538, 2.664, 2.206], [-1.538, 0.888, 2.831], [-6.153, -1.776, 2.831], [0.0, 3.553, 2.831], [-3.077, 3.553, 2.831], [-4.615, 0.888, 2.831], [-1.537, 0.888, 4.716], [-6.154, -1.777, 4.716], [0.002, 3.551, 4.718], [-3.075, 3.554, 4.716], [-4.614, 0.889, 4.715], [0.001, 1.774, 5.349], [-4.614, -0.888, 5.342], [-6.152, 1.777, 5.346], [-1.535, 4.441, 5.347], [-3.076, 1.777, 5.344], [-4.613, -0.886, 7.224], [-3.077, 1.777, 7.228], [-6.148, 1.777, 7.234], [-1.534, 4.441, 7.234], [-7.689, -0.893, 7.238], [-3.077, 0.0, 7.857], [-4.611, 2.672, 7.86], [-6.148, 0.002, 7.861], [-1.539, 2.662, 7.859], [-7.684, 2.656, 7.875], [-3.079, 0.002, 9.747], [-6.148, 0.003, 9.752], [-4.609, 2.681, 9.757], [-1.54, 2.656, 9.75], [-7.684, 2.65, 9.787], [-7.689, -0.888, 10.373], [-4.614, -0.876, 10.416], [-1.548, 4.429, 10.408], [-3.08, 1.764, 10.396], [-6.121, 1.761, 10.457], [-4.653, 1.718, 12.575], [-7.455, -0.895, 12.708], [-2.108, 4.371, 12.714], [-7.227, 1.763, 12.682], [-4.771, -0.931, 12.764], [-2.203, 1.708, 12.798], [-5.994, 3.062, 14.508], [-5.992, 0.432, 14.509], [-3.428, 0.414, 14.555], [-3.425, 3.04, 14.554], [-0.882, 0.395, 14.592], [-0.876, 3.091, 14.604], [-2.145, 1.736, 16.408], [-7.276, 1.744, 16.376], [-4.714, -0.926, 16.345], [-2.167, 4.401, 16.379], [-7.25, -0.92, 16.34], [-4.723, 1.739, 16.36], [-3.435, 0.412, 18.19], [-0.856, 3.065, 18.184], [-5.99, 3.076, 18.192], [-0.854, 0.415, 18.182], [-5.991, 0.405, 18.19], [-3.436, 3.07, 18.19], [-2.146, 1.736, 20.008], [-7.271, 1.742, 19.998], [-4.71, -0.922, 20.009], [-2.144, 4.406, 19.991], [-7.27, -0.924, 20.013], [-4.708, 1.742, 20.01], [-3.432, 0.392, 21.832], [-0.865, 3.084, 21.81], [-5.986, 3.074, 21.829], [-0.864, 0.391, 21.827], [-5.984, 0.429, 21.826], [-3.429, 3.074, 21.817], [-2.16, 1.723, 23.582], [-7.279, 1.751, 23.656], [-4.704, -0.926, 23.655], [-2.153, 4.362, 23.669], [-7.26, -0.897, 23.608], [-4.712, 1.755, 23.664]]}}], "notes_on_the_results": {"notes": ["the search could add or remove atoms at the chemical potentials given, as if from a reservoir, and the interface energy includes what that gained; had the two crystals been their only source, with pure elements left over, the same cells would give 1.73 J/m², or less if those elements reacted in turn"]}, "run_times": ["structure search with the learned potential PET-MAD, 2 runs (78 to 148 atoms): 302 to 578 s each on 16 vCPUs (Intel Xeon).", "r²SCAN relaxation in our DFT code, 2 runs (78 to 148 atoms): 141 to 433 s each on 16 vCPUs (Intel Xeon).", "r²SCAN single point in our DFT code (78 atoms): 154 s on 16 vCPUs (AMD EPYC).", "r²SCAN single point in our DFT code (148 atoms): 371 s on 16 vCPUs (Intel Xeon)."]}